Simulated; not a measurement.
{"formula": "Cr3GaC2", "space_group": "P6_3/mmc", "property": "relaxed structure and formation energy", "method": {"name": "r²SCAN", "program": "dft", "known_error": "On magnetic metals in our tests, it missed measured formation enthalpies by 0.08 eV per atom and volumes by 2% on average. Its competing phases and elements may have used any of our builds. Put on one zero, their energies agreed within 0.13 meV per atom in nine of ten, but about one magnetic run in fifty ended in another state."}, "notes": ["A learned potential took the relaxation's first steps, and DFT finished it. No distortion of lower symmetry was looked for, except any that an order of spins or orbitals brings, so the crystal may be unstable against one.", "The hull is built from a list of measured and predicted phases of these elements, in the same method. Most of those were relaxed by a learned potential and then loosely by DFT, which in a few left the potential's cell as it was.", "In our tests the cohesive energies of 22 transition metals missed by 0.4 eV per atom on average, and a compound carries its elements' errors in proportion.", "The states at the Fermi level are averaged over about 0.1 eV.", "A label such as Cr1 counts that element's sites, in the structure's order.", "Our list of phases has no other structure of this formula, so none was compared.", "r²SCAN puts the magnetic metals Cr, Fe and Co too low in energy beside many of their compounds, so one that has been made can seem unstable, most of all where that element is among its competing phases. In our tests, the formation energies of CoSb, Co₂P, Zr₂Co, HfCo₂, FeGe, FeSi and Cr₃Si lay about 0.1 to 0.2 eV per atom above measured ones, but those of Pt's alloys with Cr or Fe (CrPt₃, FePt, FePt₃ and Fe₃Pt) lay about as far below.", "r²SCAN can give a metal moments that are too large, or that the real one lacks, and can choose the wrong order."], "structure": {"cell": {"a": 2.974, "c": 17.065}, "sites": [["Cr", "2a", 0, 0, 0], ["Cr", "4f", "1/3", "2/3", 0.1271], ["Ga", "2b", 0, 0, 0.25], ["C", "4f", "1/3", "2/3", 0.5705]], "relaxed_in": "r²SCAN", "before_relaxation": {"source": "a calculated one from the Open Quantum Materials Database", "space_group": "P6_3/mmc", "cell": {"a": 2.912, "c": 17.126}, "sites": [["Cr", "2a", 0, 0, 0], ["Cr", "4f", "1/3", "2/3", 0.1271], ["Ga", "2b", 0, 0, 0.25], ["C", "4f", "1/3", "2/3", 0.5703]]}}, "values": {"formation_energy_eV_per_atom": -0.063, "energy_above_hull_meV_per_atom": 8, "cohesive_energy_eV_per_atom": 4.82, "band_gap_eV": 0.0, "states_at_fermi_level_per_eV_per_atom": 0.51, "unenhanced_sommerfeld_coefficient_mJ_per_K2_per_mol_of_atoms": 1.21, "density_g_per_cm3": 6.35, "volume_Å3_per_atom": 10.89, "magnetic_order": "ferrimagnetic", "kind_of_order_is_decided_in_this_method": true, "net_moment_μB_per_formula_unit": 2.3, "dimensions_of_bonding": 3, "is_polar": false, "nearest_neighbours_Å": {"Cr–C": 1.97, "Cr–Ga": 2.71}, "neighbours": {"Cr1": "6 C at 2.10 Å and 12 Cr (6 at 2.77 and 6 at 2.97 Å) [CrC₆ octahedron]", "Cr2": "3 C at 1.97 Å, 3 Ga at 2.71 Å and 9 Cr (3 at 2.77 and 6 at 2.97 Å)", "Ga": "6 Cr at 2.71 Å and 6 Ga at 2.97 Å [anticuboctahedron]", "C": "6 Cr (3 at 1.97 and 3 at 2.10 Å) [CCr₆ octahedron, angles 86 to 98°]"}, "lowest_mixture_of_other_formulas": [{"formula": "Cr2GaC", "space_group": "P6_3/mmc", "share_of_atoms": 0.667, "formation_energy_eV_per_atom": -0.105, "structure_is_from": "the Materials Project"}, {"formula": "Cr3C2", "space_group": "Pnma", "share_of_atoms": 0.278, "formation_energy_eV_per_atom": -0.004, "structure_is_from": "the Materials Project"}, {"formula": "C", "share_of_atoms": 0.056}], "energy_above_that_mixture_meV_per_atom": 8}, "notes_on_the_results": {"notes": ["Through its 6 C, Cr1 shares edges with 12 Cr, and corners with 6 Cr (Cr–C–Cr 174°). Through its 3 C, Cr2 shares edges with 3 Cr, and corners with 9 Cr (Cr–C–Cr 98 to 174°). That count leaves out Ga.", "The formation energy is relative to antiferromagnetic bcc Cr, α-Ga and graphite."]}, "run_times": {"relaxation_and_ground_state": ["The learned potential PET-OMat, first guess at the structure, which DFT may not use (12 atoms): 10 s on 4 vCPUs (AMD EPYC).", "r²SCAN single point, 11 runs (12 atoms): from 11 s (507 k-points, light settings) to 31 s (507 k-points, spin-polarised, light settings) on 4 vCPUs (AMD EPYC), summing to 3.2 min.", "r²SCAN single point, 19 runs (spin-polarised): from 6 s (12 atoms, 507 k-points, light settings) to 46 s (24 atoms, 294 k-points, light settings) on 16 vCPUs (AMD EPYC), summing to 4.9 min.", "r²SCAN relaxation, 8 runs (spin-polarised): from 15 s (12 atoms, 441 k-points, 6 steps) to 45 s (24 atoms, 168 k-points, 10 steps) on 16 vCPUs (AMD EPYC), summing to 3.4 min.", "r²SCAN single point with band energies (12 atoms, 867 k-points, bands at 162 k-points, spin-polarised): 15 s on 16 vCPUs (AMD EPYC).", "Together these used 2.5 vCPU-hours."]}}